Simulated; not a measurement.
{"step": "CH3CH2CH* → CH3CH2C* + H*", "face": "PtSi(011)", "about": "Part of a network of reactions for the thermal atomic layer deposition of PtSi on itself. The slab was cut from the crystal at rev-vdW-DF2's lattice (a = 5.657, b = 3.626, c = 5.967 Å), and is 8.2 Å thick, with its lowest 50% of atoms held and Si outermost. In rev-vdW-DF2 it had the lowest surface energy of 37 endings of 9 low-index faces that aren't polar, each in its smallest cell, at chemical potentials midway between those of the film's equilibria with its two neighbouring solids. In rev-vdW-DF2's tests of this slab with Cl, CO and an adatom, a finer k-mesh than the energies' moved an energy of adsorption by up to 0.02 eV (1.4%), and more held layers by 0.11 eV (9.7%), where the percentages are of those energies' mean size.", "method": "Plane-wave PAW DFT in our DFT code. rev-vdW-DF2 made the structures and vibrations, from starts that learned potentials proposed, and r²SCAN+rVV10, optB88-vdW and RPBE are single points on those structures. optB88-vdW is close kin to rev-vdW-DF2, so their agreement shows little, and RPBE has no dispersion, so it binds large fragments too weakly. A star marks what is adsorbed. Each fragment is alone in its cell on a clean face, where a film that grows is crowded and rough. Energies are electronic, with no zero-point energy unless they say so. The slab is Pt48Si48, with its lowest 48 atoms held, in a cell of 1.58 nm² by 25 Å, with a dipole correction. Its k-mesh is 2×2 shifted for structures and 2×2 shifted for energies, which are extrapolated from a Gaussian smearing of 0.2 eV. Each energy had a search for lower electronic states. rev-vdW-DF2's also tested for a magnet, and the other methods have spin only where it found one. Wavenumbers are with the slab held still, so by the reduced mass the stretch of a bond to one of its atoms is too low, by up to about half where that atom is much the lighter. Reactants and products are each at their lowest found, and apart, from runs that aren't among those timed here. Atoms count as bonded within 1.22 times the sum of their covalent radii plus 0.1 Å, and hollows of different stacking aren't told apart.", "search": "The learned potential PET-MAD began 18 scans and 40 guesses with the bonds half made, and refined the lowest, which it also tried at 24 other places. Another learned potential climbed from 32 copies of the lowest tops. DFT tried 4 of the lowest paths, and a lower one may exist. Moves between sites and conformers are taken to be faster than the step. One calculator jumped between all these structures, which is the likely cause of any warning on its trajectory's energy.", "known_errors": ["Against 15 barriers of small molecules on Ru, Rh, Ir and NiAl, derived from measurements (three are those of functionals that match molecular beams, one of them RPBE), the mean absolute error was 0.41 eV (46% of the mean size) in rev-vdW-DF2, 0.50 (55%) in r²SCAN+rVV10, 0.35 (39%) in optB88-vdW and 0.16 (18%) in RPBE. On average rev-vdW-DF2 put the 7 from the gas 0.56 eV (77%) too low, the 5 splittings on the surface 0.29 eV (31%) too low and the 3 recombinations 0.28 eV (22%) too high. In rev-vdW-DF2, 29 differences between them of over 0.2 eV (0.87 on average) were 58% off, and 86% had the right sign. So rev-vdW-DF2 missed our pass mark (0.2 eV and 25%, with differences under 50% off and 85% right in sign). RPBE met it. Trends between faces are barely tested. No measured case had a halogen, a precursor or a large ligand, or was on Mo or a silicide.", "A random 162 steps were searched again on PET-MAD alone, about three times as hard and from another seed. In rev-vdW-DF2 its top was over 0.1 eV lower (about 14% of a typical barrier) in 24, and that much higher in 11. Only 10 of the lower ones were converged saddles that lead to the products, and those were at most 0.5 eV lower.", "As a test of the program alone, VASP made r²SCAN+rVV10 single points on the same structures for 1099 steps of smaller fragments without spin. Its barriers differed from our DFT code's by a mean 0.004 eV (0.6% of their mean size), and by at most 0.03."], "outcome": "The top is a saddle that was converged on DFT's forces, with a negative curvature along its mode. DFT relaxations from its two sides gave the structures before and after it. Those could stop at 0.05 eV/Å, so either may be a shelf and no true minimum.", "top_above_the_reactants_eV": {"rev-vdW-DF2": 1.56, "r²SCAN+rVV10": 1.62, "optB88-vdW": 1.59, "RPBE": 1.59, "range": "0.06 eV, 4% of their mean size (0.06 eV without RPBE)"}, "reaction_energy_eV": {"rev-vdW-DF2": 0.34, "r²SCAN+rVV10": 0.22, "optB88-vdW": 0.3, "RPBE": 0.35, "range": "0.13 eV, 43% of their mean size (0.12 eV without RPBE)", "signs": "agree"}, "rates": {"about": "By transition-state theory, at kT/h over the highest in free energy of the top and the two sides, with no tunnelling, diffusion or count of equivalent paths. Where two fragments meet, a constant is per site, and is to be multiplied by both coverages. The adsorbate's atoms vibrate harmonically on a rigid slab, with imaginary modes and those under 50 cm⁻¹ raised to that, which understates the entropy of what is loosely bound.", "°C": [200, 300, 400], "forward": {"rev-vdW-DF2_zero_point_change_to_the_top_eV": -0.16, "rev-vdW-DF2_prefactor_over_the_top_at_300_°C_per_s": "7.5e+12", "log10_rate_constant_per_s": {"rev-vdW-DF2": [-2.1, 0.6, 2.5], "r²SCAN+rVV10": [-2.8, 0.0, 2.0], "optB88-vdW": [-2.4, 0.3, 2.2], "RPBE": [-2.4, 0.3, 2.2], "range": [0.7, 0.6, 0.5], "range_without_RPBE": [0.7, 0.6, 0.5]}}, "backward": {"rev-vdW-DF2_zero_point_change_to_the_top_eV": -0.07, "rev-vdW-DF2_prefactor_over_the_top_at_300_°C_per_s": "1.3e+13", "log10_rate_constant_per_s": {"rev-vdW-DF2": [0.8, 3.0, 4.5], "r²SCAN+rVV10": [-1.2, 1.4, 3.2], "optB88-vdW": [0.1, 2.4, 4.0], "RPBE": [0.6, 2.8, 4.4], "range": [2.0, 1.6, 1.3], "range_without_RPBE": [2.0, 1.6, 1.3]}}}, "in_rev-vdW-DF2": {"apart": {"CH3CH2CH*": "C to 1 Pt and 1 Si", "CH3CH2C*": "C to 1 Pt and 2 Si", "H*": "H to 1 Si"}, "along_the_path": {"before": {"eV_against_the_top_on_the_structures_mesh": -1.54, "parting_C1–H2_Å": 1.1, "bonded": "C to 1 Pt and 1 Si"}, "top": {"eV_against_the_top_on_the_structures_mesh": 0.0, "parting_C1–H2_Å": 1.85, "bonded": "C to 1 Pt and 1 Si; H to 1 Si"}, "after": {"eV_against_the_top_on_the_structures_mesh": -0.5, "parting_C1–H2_Å": 3.29, "bonded": "C to 1 Pt and 1 Si; H to 1 Si"}}, "at_the_top": {"bonds_to_the_slab_Å": {"C1–Si(s)": [1.81], "C1–Pt(s)": [2.22], "H2–Si(s)": [1.58]}, "own_bonds_Å": {"C1–C3": 1.48, "C3–H4": 1.11, "C3–H5": 1.11, "C3–C6": 1.53, "C6–H7": 1.1, "C6–H8": 1.1, "C6–H9": 1.1}, "bader_charge_e": -1.22, "bader_charges_e": {"C1": -0.93, "H2": -0.43, "C3": 0.07, "H4": 0.03, "H5": 0.02, "C6": 0.03, "H7": 0.0, "H8": -0.0, "H9": 0.0}, "work_function_eV": {"clean": 5.07, "with_it": 4.79}, "d_band_centre_of_the_bonded_atoms_when_clean_eV": -3.52, "largest_move_of_a_slab_atom_Å": 0.16, "wavenumbers_cm-1": "960i 72 88 129 225 255 291 352 579 709 734 927 990 1031 1115 1212 1273 1352 1371 1433 1442 1696 2841 2915 2939 3005 3017", "structure_Å": "C1 0.00 0.00 1.01; H2 -1.75 -0.44 1.42; C3 0.79 -0.59 2.11; H4 1.84 -0.69 1.75; H5 0.82 0.12 2.96; C6 0.31 -1.96 2.60; H7 0.28 -2.68 1.77; H8 -0.71 -1.89 3.02; H9 0.98 -2.35 3.37; Pt(s) -0.08 -0.90 -1.02; Si(s) -0.03 1.50 -0.01; Si(s) -2.28 -0.95 0.02"}}, "doubts": ["Some of these results are doubtful; see the notes after them."], "notes_on_the_results": {"doubts": ["CH3CH2C* moves an atom of the slab by 0.77 Å, so it doesn't simply lie on the face as that was cut."]}, "run_times": ["a search for a fragment's poses with the learned potential PET-MAD (105 atoms): 460 s on 16 vCPUs (AMD EPYC).", "a search for a step's saddles with the learned potential PET-MAD (105 atoms): 879 s on 16 vCPUs (AMD EPYC).", "rev-vdW-DF2 search for a saddle and its ends in our DFT code, with the learned potential PET-MAD choosing the steps, 2 runs (105 atoms): 848 to 2,556 s each on 16 vCPUs (Intel Xeon).", "rev-vdW-DF2 relaxation of a slab in our DFT code (96 atoms): 43 s on 16 vCPUs (AMD EPYC).", "rev-vdW-DF2 single point on a slab in our DFT code, with a search for lower electronic states, 3 runs (96 to 105 atoms): 25 to 690 s each on 16 vCPUs (AMD EPYC, Intel Xeon).", "r²SCAN+rVV10 single point on a slab in our DFT code, with a search for lower electronic states, 2 runs (96 to 105 atoms): 137 to 197 s each on 16 vCPUs (AMD EPYC).", "optB88-vdW single point on a slab in our DFT code, with a search for lower electronic states, 2 runs (96 to 105 atoms): 42 to 62 s each on 16 vCPUs (AMD EPYC).", "RPBE single point on a slab in our DFT code, with a search for lower electronic states, 2 runs (96 to 105 atoms): 25 to 126 s each on 16 vCPUs (AMD EPYC, Intel Xeon).", "searches for saddles and their ends with a learned potential, and not DFT (105 atoms): 22 s on one shared H100.", "rev-vdW-DF2 force constants of an adsorbate by finite differences in our DFT code, 2 runs (105 atoms): 520 to 692 s each on 16 vCPUs (AMD EPYC)."]}